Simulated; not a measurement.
{"formula": "LaI", "space_group": "P6_3/mmc", "property": "band gap", "method": {"name": "HSE06, without phonons or spin–orbit coupling, but for the values that name the coupling", "program": "dft", "known_error": "In our tests HSE06 closed several narrow gaps, of up to 0.3 eV, and an optical one of 0.75 eV. A zero can also be false where the real crystal has a lower symmetry."}, "notes": ["The calculation keeps the crystal's symmetry, so it could miss a gap that needs orbitals or charges to order, or atoms to pair."], "structure": {"cell": {"a": 3.945, "c": 9.733}, "sites": [["La", "2a", 0, 0, 0], ["I", "2c", "1/3", "2/3", 0.25]], "relaxed_in": "r²SCAN+rVV10", "starting_structure": "a measured one from the Crystallography Open Database"}, "values": {"band_gap_eV": 0.0, "band_gap_with_spin_orbit_eV": 0.0}, "ground_state": {"method": "r²SCAN+rVV10", "program": "dft", "energy_above_hull_meV_per_atom": 0, "band_gap_eV": 0.0, "band_gap_with_spin_orbit_eV": 0.0, "magnetic_order": "none"}, "notes_on_the_results": {"notes": ["When HSE06 is made self-consistent with spin–orbit coupling, there is still no gap."]}, "run_times": {"this_property": ["HSE06 single point with band energies (4 atoms, 147 k-points, bands at 10 k-points): 91 s on 16 vCPUs (AMD EPYC).", "r²SCAN+SOC single point with band energies (4 atoms, 324 k-points, with a search for the band edges over many further k-points): 14 s on 16 vCPUs (AMD EPYC).", "HSE06+SOC single point with band energies (4 atoms, 147 k-points, bands at 3 k-points): 3.1 min on 16 vCPUs (AMD EPYC).", "r²SCAN single point, 2 runs (4 atoms): 5 s (108 k-points) and 13 s (2,023 k-points) on 4 vCPUs (AMD EPYC).", "r²SCAN single point with band energies (4 atoms, 400 k-points, bands at 156 k-points): 13 s on 4 vCPUs (AMD EPYC).", "Together these used 79 vCPU-minutes."]}}